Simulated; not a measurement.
{"formula": "Ba2AgPtO6", "space_group": "I4/m", "property": "phonon spectrum", "method": {"name": "harmonic phonons by finite displacements in r²SCAN", "program": "The DFT code for the forces and phonopy 4.13 for the interpolation, with our own scripts for the force constants and sums", "known_error": "In our tests on crystals that r²SCAN makes magnetic metals, the highest optical frequency at Γ, without any longitudinal shift, was typically 4% from the measured one and at worst 19% (12 crystals), but it gave a stable ferromagnet (hcp Co) a large imaginary mode in two programs."}, "notes": ["The force constants are from frozen waves at 4 distinct wavevectors, on a superlattice that is at least 11 Å across.", "The electrons are smeared by 0.15 eV, which weakens any anomaly that comes from the Fermi surface.", "The sums over the modes are given whether or not the crystal survives to each temperature, and leave out anharmonicity, thermal expansion, the electrons' part and the spins' part.", "The k-points can move a metal's low modes far: in our tests a denser mesh raised one by half in one metal, and made a large imaginary one real in another.", "The spectrum is that of this magnetic state, and weak moments that the real metal lacks could hide an instability.", "An instability that the Fermi surface causes between the calculated wavevectors could be missed, as could a weak one to a uniform strain.", "The Debye temperature is that of a Debye spectrum with the same mean frequency, and can lie far from the usual one, which rests on the sound waves.", "The dispersion's lines are in the reciprocal axes of the conventional cell, and run from Γ up to the wave that doubles the primitive cell. A point with * is interpolated, which is least sure for the lowest branches, and can make a real mode imaginary.", "Wavevectors q are in the reciprocal axes of the conventional cell.", "The values leave out spin–orbit coupling.", "The remaining notes are on the crystal's structure and ground state.", "Without a U, r²SCAN can turn an insulating oxide or halide with moments into a metal.", "The magnetic orders were compared without spin–orbit coupling, which is strong on Pt, and can change which is lowest.", "r²SCAN can give a metal moments that are too large, or that the real one lacks, and can choose the wrong order."], "caution": "Some of these results are doubtful; see the notes after them.", "values": {"has_imaginary_modes": false, "highest_frequency_cm-1": 587, "optical_frequencies_at_gamma_cm-1": [100, 100, 106, 106, 106, 112, 117, 117, 131, 134, 134, 202, 211, 211, 233, 292, 316, 316, 323, 323, 345, 404, 465, 566, 566, 570, 570], "frequencies_at_zone_boundary_cm-1": {"q = (1/2, 0, 1/2)": [54, 55, 74, 78, 82, 85, 113, 118, 126, 127, 135, 145, 155, 158, 204, 235, 239, 249, 305, 320, 322, 334, 351, 358, 482, 502, 505, 508, 572, 587], "q = (1/2, 1/2, 0)": [58, 61, 71, 78, 86, 94, 98, 102, 104, 141, 141, 160, 163, 167, 202, 224, 244, 258, 292, 305, 315, 339, 369, 370, 374, 450, 527, 563, 566, 571], "q = (0, 0, 1)": [60, 60, 64, 66, 66, 90, 90, 90, 105, 132, 154, 154, 167, 167, 195, 212, 212, 243, 314, 314, 322, 322, 349, 365, 459, 469, 499, 570, 570, 581]}, "dispersion_cm-1": {"(ζ, 0, 0)": {"ζ = 0": [0, 0, 0, 100, 100, 106, 106, 106, 112, 117, 117, 131, 134, 134, 202, 211, 211, 233, 292, 316, 316, 323, 323, 345, 404, 465, 566, 566, 570, 570], "ζ = 1/2*": [55, 59, 77, 78, 86, 91, 102, 119, 126, 129, 146, 146, 156, 159, 199, 236, 239, 245, 298, 318, 322, 335, 355, 359, 446, 504, 509, 542, 573, 579], "ζ = 1": [60, 60, 64, 66, 66, 90, 90, 90, 105, 132, 154, 154, 167, 167, 195, 212, 212, 243, 314, 314, 322, 322, 349, 365, 459, 469, 499, 570, 570, 581]}, "(ζ, ζ, 0)": {"ζ = 0": [0, 0, 0, 100, 100, 106, 106, 106, 112, 117, 117, 131, 134, 134, 202, 211, 211, 233, 292, 316, 316, 323, 323, 345, 404, 465, 566, 566, 570, 570], "ζ = 1/4*": [44, 47, 82, 87, 92, 96, 99, 103, 124, 128, 137, 139, 150, 151, 213, 227, 231, 240, 292, 311, 323, 340, 344, 350, 405, 488, 519, 566, 567, 579], "ζ = 1/2": [58, 61, 71, 78, 86, 94, 98, 102, 104, 141, 141, 160, 163, 167, 202, 224, 244, 258, 292, 305, 315, 339, 369, 370, 374, 450, 527, 563, 566, 571]}, "(0, 0, ζ)": {"ζ = 0": [0, 0, 0, 100, 100, 106, 106, 106, 112, 117, 117, 131, 134, 134, 202, 211, 211, 233, 292, 316, 316, 323, 323, 345, 404, 465, 566, 566, 570, 570], "ζ = 1/2*": [29, 29, 69, 83, 83, 86, 99, 99, 110, 124, 133, 133, 154, 154, 199, 216, 216, 237, 315, 315, 319, 321, 321, 357, 443, 461, 530, 570, 570, 576], "ζ = 1": [60, 60, 64, 66, 66, 90, 90, 90, 105, 132, 154, 154, 167, 167, 195, 212, 212, 243, 314, 314, 322, 322, 349, 365, 459, 469, 499, 570, 570, 581]}}, "density_of_states": {"bin_width_cm-1": 40, "percent_of_modes": [1, 12, 16, 15, 3, 9, 4, 7, 10, 3, 2, 4, 3, 4, 7]}, "mean_frequency_cm-1": 250, "mean_frequency_by_element_cm-1": {"Ag": 138, "Ba": 93, "Pt": 178, "O": 334}, "debye_temperature_of_the_mean_frequency_K": 480, "widest_gap_cm-1": 32, "branch_groups": [{"branches": 14, "range_cm-1": [0, 171], "kinetic_energy_percent": {"Ba": 42, "O": 24, "Ag": 19, "Pt": 15}}, {"branches": 4, "range_cm-1": [195, 258], "kinetic_energy_percent": {"O": 84}}, {"branches": 12, "range_cm-1": [290, 587], "kinetic_energy_percent": {"O": 94}}], "zero_point_energy_meV_per_atom": 46.5, "vibrational_free_energy_meV_per_atom": {"50 K": 46, "100 K": 43, "200 K": 27, "298 K": 2, "600 K": -114, "1000 K": -325}, "vibrational_entropy_J_per_K_mol_atoms": {"50 K": 3.3, "100 K": 9.5, "200 K": 20.2, "298 K": 28.3, "600 K": 44.3, "1000 K": 56.7}, "isochoric_heat_capacity_J_per_K_mol_atoms": {"50 K": 6.1, "100 K": 12.1, "200 K": 18.6, "298 K": 21.4, "600 K": 23.9, "1000 K": 24.6}, "isochoric_specific_heat_at_298_K_J_per_g_K": 0.318, "mean_on_site_force_constant_N_per_m": {"Ag": 147, "Ba": 82, "Pt": 578, "O": 126}, "rms_displacement_along_one_axis_at_298_K_Å": {"Ag": 0.083, "Ba": 0.099, "Pt": 0.07, "O": 0.114}, "rms_displacement_along_one_axis_at_0_K_Å": {"Ag": 0.037, "Ba": 0.039, "Pt": 0.028, "O": 0.065}, "rms_displacement_by_axis_at_298_K_Å": {"Ag": {"c": 0.09, "perpendicular to c": 0.079}, "Ba": {"c": 0.102, "perpendicular to c": 0.097}, "Pt": {"c": 0.067, "perpendicular to c": 0.071}, "O": {"c": 0.119, "perpendicular to c": 0.111}}}, "structure": {"cell": {"a": 5.716, "c": 8.877}, "sites": [["Ag", "2a", 0, 0, 0], ["Ba", "4d", 0, 0.5, 0.25], ["Pt", "2b", 0, 0, 0.5], ["O", "4e", 0, 0, 0.2804], ["O", "8h", 0.2094, 0.3166, 0]], "relaxed_in": "r²SCAN", "starting_structure": "a calculated one from the Alexandria database"}, "ground_state": {"method": "r²SCAN", "program": "dft", "energy_above_hull_meV_per_atom": 85, "magnetic_order": "ferromagnetic"}, "notes_on_the_results": {"notes": ["The zone's boundary is listed only where a wave doubles the cell. The softest mode there has 66% of its kinetic energy on Ba, 22% on O and 12% on Ag. O moves furthest.", "It's calculated as a metal, without LO–TO splitting, so if the real crystal has a gap, the top of each band of modes may be too low.", "The forces are those of its calculated ferromagnetic order at 0 K.", "The remaining notes are on the crystal's structure and ground state.", "The crystal's relaxation began in space group P2_1/c with 20 atoms in the primitive cell, and ended within 0.03 Å of the higher symmetry of space group I4/m."]}, "run_times": {"this_property": ["r²SCAN single point, 46 runs (spin-polarised): from 16 s (10 atoms, 8×8×8 k-mesh) to 3.4 min (20 atoms, 256 k-points) on 16 vCPUs, summing to 79 min.", "phonopy, phonon spectrum and thermal properties from given force constants (10 atoms): 2 s on 4 vCPUs (AMD EPYC).", "phonopy, phonon density of states from given force constants (10 atoms): 1 s on 4 vCPUs (AMD EPYC).", "phonopy, phonon dispersion from given force constants (10 atoms): 1 s on 4 vCPUs (AMD EPYC).", "Together these used 21 vCPU-hours."]}}